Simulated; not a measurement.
{"formula": "Cs2LiTlBr6", "space_group": "Fm-3m", "property": "orbital make-up of the electronic states", "method": {"name": "r²SCAN+rVV10, with Löwdin's projections of the states", "program": "our DFT code", "known_error": "In our tests on 61 crystals, our DFT code and VASP agreed within 0.05 eV on a centre and 1 point on a share nine times in ten, but another choice of orbitals often changes a share by 10 to 60% of itself, and typically moves a centre by 0.1 eV, or by 0.3 for an early metal's d and 0.7 for a metal's p."}, "notes": ["Our DFT code projects the states on free atoms' orbitals, made orthogonal by Löwdin's method, and our own script averages over energy, so counts and shares are approximate.", "A shell's centre is the mean energy of the middle 80% of its filled states, over all its element's atoms, and its marks are the means around their 10% and 90% points. Its count includes its share of the bonds, so a formally empty shell has one too.", "Energies are from the valence-band top, and states are counted down to −17 eV. A shell may have gaps between its marks, so its centre is a mean and needn't be a level. Weight in a distant band can pull a mark far out, and the centre too.", "The shares of the highest filled and the lowest empty state are means over any states that are degenerate with them. Those within 0.3 eV can differ, since a flatter band nearby can outweigh that state.", "The rest of the states lies in shells that aren't named, such as most elements' outer s, or in no orbital, as between the atoms. Most metals' empty p shells aren't projected on, so their neighbours' counts and shares take in part of that weight.", "The empty d shell of Cs isn't projected on, so the other atoms' shares take in part of that weight.", "These states are calculated without spin–orbit coupling, which would split Br 4p, Cs 5p and Tl 6p."], "caution": "The crystal's structure or ground state is in some doubt; see the notes after the results.", "structure": {"cell": {"a": 10.913}, "sites": [["Cs", "8c", 0.25, 0.25, 0.25], ["Li", "4a", 0, 0, 0], ["Tl", "4b", 0.5, 0.5, 0.5], ["Br", "24e", 0.2483, 0, 0]], "relaxed_in": "r²SCAN+rVV10", "starting_structure": "a calculated one from the Materials Project"}, "values": {"filled_shells": {"Cs 5p": {"electrons_per_atom": 6.0, "centre_eV": -6.44, "lower_mark_eV": -6.5, "upper_mark_eV": -6.4}, "Tl 6s": {"electrons_per_atom": 1.1, "centre_eV": -5.77, "lower_mark_eV": -10.9, "upper_mark_eV": -5.3}, "Tl 6p": {"electrons_per_atom": 1.4, "centre_eV": null, "lower_mark_eV": null, "upper_mark_eV": -1.8}, "Br 4p": {"electrons_per_atom": 5.5, "centre_eV": -1.13, "lower_mark_eV": -2.9, "upper_mark_eV": -0.3}}, "shares_within_0.3_eV_of_the_valence_band_top_percent": {"Br 4p": 99, "the rest": 1}, "shares_within_0.3_eV_of_the_conduction_band_bottom_percent": {"Tl 6s": 41, "Br 4p": 41, "the rest": 18}, "shares_of_the_highest_filled_state_percent": {"Br 4p": 100}, "shares_of_the_lowest_empty_state_percent": {"Tl 6s": 43, "Br 4p": 35, "the rest": 22}}, "ground_state": {"method": "r²SCAN+rVV10", "program": "our DFT code", "energy_above_hull_meV_per_atom": 5, "magnetic_order": "none"}, "notes_on_the_results": {"notes": ["Part of Tl 6p lies far down, among the s bands, which pull its lower mark down to −13.6 eV, and can pull its centre too, which comes out at −6.17 eV, so neither is given as a value.", "The highest energy at which Cs 5p holds most of the states is −6.33 eV, and the next band begins 0.45 eV above that.", "The remaining notes are on the crystal's structure and ground state.", "At its size, the gap in r²SCAN+rVV10 is typically 20 to 40% too narrow, by our tests, and can be under half the real one."]}, "run_times": {"this_property": ["Our DFT code, r²SCAN+rVV10 single point with density of states (10 atoms, 5×5×5 k-mesh, 9×9×9 k-mesh for the density of states): 9 s on 16 vCPUs (Intel Xeon)."]}}